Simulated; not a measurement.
{"formula": "NbV8W3", "space_group": "P3m1", "property": "orbital make-up of the electronic states", "method": {"name": "r²SCAN, with Löwdin's projections of the states", "program": "our DFT code", "known_error": "In our tests on 61 crystals, our DFT code and VASP agreed within 0.05 eV on a centre and 1 point on a share nine times in ten, but another choice of orbitals often changes a share by 10 to 60% of itself, and typically moves a centre by 0.1 eV, or by 0.3 for an early metal's d and 0.7 for a metal's p."}, "notes": ["Our DFT code projects the states on free atoms' orbitals, made orthogonal by Löwdin's method, and our own script averages over energy, so counts and shares are approximate.", "A shell's centre is the mean energy of the middle 80% of its filled states, over all its element's atoms, and its marks are the means around their 10% and 90% points. Its count includes its share of the bonds, so a formally empty shell has one too.", "Energies are from the Fermi level, and states are counted down to −17 eV. A shell may have gaps between its marks, so its centre is a mean and needn't be a level. Weight in a distant band can pull a mark far out, and the centre too.", "Densities of states are of both spins, and are converged to about 5%, except beside narrow peaks and in dips. Those at the Fermi level are averaged over about 0.1 eV, so beside a steep edge they take in its tail.", "The rest of the states lies in shells that aren't named, such as most elements' outer s, or in no orbital, as between the atoms. Most metals' empty p shells aren't projected on, so their neighbours' counts and shares take in part of that weight.", "These states are calculated without spin–orbit coupling, which would split W 5d."], "values": {"filled_shells": {"Nb 4d": {"electrons_per_atom": 4.3, "centre_eV": -2.04, "lower_mark_eV": -3.9, "upper_mark_eV": -0.8}, "V 3d": {"electrons_per_atom": 4.0, "centre_eV": -1.75, "lower_mark_eV": -3.6, "upper_mark_eV": -0.6}, "W 5d": {"electrons_per_atom": 4.9, "centre_eV": -2.28, "lower_mark_eV": -3.9, "upper_mark_eV": -1.0}}, "states_at_the_fermi_level_per_eV_per_atom": 0.54, "mean_states_per_eV_per_atom_in_ranges_from_the_fermi_level": {"−1.5 to 0 eV": 1.22, "−0.3 to 0 eV": 0.55, "0 to 0.3 eV": 0.57, "0 to 1.5 eV": 1.05}, "shares_at_the_fermi_level_percent": {"V 3d": 68, "W 5d": 14, "Nb 4d": 5, "the rest": 14}, "states_at_the_fermi_level_per_eV_per_atom_of_its_element": {"Nb 4d": 0.3, "V 3d": 0.55, "W 5d": 0.3}}, "structure": {"cell": {"a": 4.959, "c": 8.074}, "sites": [["Nb", "1a", 0, 0, 0], ["V", "1b", "1/3", "2/3", 0.0613], ["V", "1b", "1/3", "2/3", 0.5605], ["V", "3d", 0.1641, 0.8359, 0.3139], ["V", "3d", 0.5027, 0.4973, 0.8082], ["W", "1a", 0, 0, 0.62], ["W", "1c", "2/3", "1/3", 0.1241], ["W", "1c", "2/3", "1/3", 0.5002]], "relaxed_in": "r²SCAN", "starting_structure": "a calculated one from the Alexandria database"}, "ground_state": {"method": "r²SCAN", "program": "our DFT code", "energy_above_hull_meV_per_atom": 25, "magnetic_order": "none"}, "repeats": [{"of": "the analysis of the shells", "report": ["Our own script projected VASP's r²SCAN states of our DFT code's structure on free atoms' orbitals, made orthogonal by Löwdin's method, so counts and shares are approximate.", "Filled states per atom, of the shells that this analysis covers, with their centre, and in brackets their mean energies around the 10% and the 90% mark: Nb 4d, 4.3 electrons at −2.04 eV (−3.90 to −0.85); V 3d, 4.0 electrons at −1.75 eV (−3.64 to −0.58); W 5d, 4.9 electrons at −2.28 eV (−3.94 to −0.99).", "Energies are from the Fermi level, and states are counted down to −17 eV. A shell may have gaps between its marks, and a little weight in a distant band can pull either one far out."]}, {"of": "the analysis of the Fermi level", "report": ["Our own script projected VASP's r²SCAN states of our DFT code's structure on free atoms' orbitals, made orthogonal by Löwdin's method, so counts and shares are approximate.", "States at the Fermi level, per eV and per atom of each element: Nb 4d 0.306, V 3d 0.552 and W 5d 0.304. So the states there are 5% Nb 4d, 67% V 3d, 14% W 5d and 14% in other orbitals.", "All the states, of both spins, per eV and atom: 0.546 at the Fermi level. Below it they average 0.550 over 0.3 eV and 1.227 over 1.5 eV, and above it 0.572 and 1.049.", "Within 1.5 eV of the Fermi level, and averaged over about 0.1 eV, that density is highest (1.83) at −1.35 eV, and stays above half of that from −2.48 to −0.58 eV, which reaches beyond those 1.5 eV. It is lowest (0.53) at +0.10 eV."]}], "notes_on_the_results": {"notes": ["Within 1.5 eV of the Fermi level the density of states, per eV and atom and averaged over about 0.1 eV, is highest (1.82) at −1.40 eV. It stays above half of that from −2.48 to −0.58 eV, which reaches beyond those 1.5 eV. Within 1.5 eV of the Fermi level it is lowest (0.53) at +0.10 eV."]}, "run_times": {"this_property": ["Our DFT code, r²SCAN single point with density of states (12 atoms, 320 k-points, 1,800-point k-mesh for the density of states): 38 s on 16 vCPUs (AMD EPYC)."]}}